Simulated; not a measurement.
{"formula": "Sc3Ir2Pt", "space_group": "P4/mmm", "property": "plasma frequency and Fermi velocity", "method": {"name": "r²SCAN", "program": "The DFT code and BoltzTraP2 26.3.1", "known_error": "In our tests on 28 metals, its plasma frequencies missed the measured ones by 13% in the median and were mostly too high, most of all in the magnets Fe and FeSn, at 1.7 and 2.6 times the measured."}, "notes": ["BoltzTraP2 interpolated the bands from 1200 irreducible k-points. The sums over the Fermi surface are at 300 K, without spin–orbit coupling. The plasma frequency is Drude's, unscreened. All electrons are taken to have one mean free path λ, which isn't calculated. Correlations that make electrons heavier are left out."], "structure": {"cell": {"a": 3.176, "c": 10.081}, "sites": [["Sc", "1a", 0, 0, 0], ["Sc", "2g", 0, 0, 0.3287], ["Ir", "2h", 0.5, 0.5, 0.1659], ["Pt", "1d", 0.5, 0.5, 0.5]], "relaxed_in": "r²SCAN", "starting_structure": "a calculated one from the Alexandria database"}, "values": {"plasma_frequency_eV": 5.42, "rms_fermi_velocity_1e5_m_per_s": 7.22, "resistivity_times_mean_free_path_1e-16_ohm_m2": 13.0, "lowest_plasma_frequency_eV": 4.07, "highest_plasma_frequency_eV": 7.42, "resistivity_times_mean_free_path_along_best_axis_1e-16_ohm_m2": 7.66, "resistivity_times_mean_free_path_along_worst_axis_1e-16_ohm_m2": 19.8}, "ground_state": {"method": "r²SCAN", "program": "dft", "energy_above_hull_meV_per_atom": 9, "magnetic_order": "none"}, "notes_on_the_results": {"notes": ["The plasma frequency is 4.07 eV in the ab plane and 7.42 along c, with a root mean square of 5.42. On their own k-mesh, these sums have 0.37 states per eV and atom at the Fermi level.", "The resistivity times λ is 19.8 × 10⁻¹⁶ Ω m² in the ab plane and 7.66 along c, with a harmonic mean of 13.0."]}, "run_times": {"this_property": ["r²SCAN single point with band energies, 5 runs (6 atoms, 432 k-points): from 13 s (bands at 84 k-points) to 25 s (bands at 320 k-points) on 4 vCPUs (AMD EPYC), summing to 97 s.", "r²SCAN single point with band energies, 2 runs (6 atoms, 432 k-points): 9 s (bands at 462 k-points) and 12 s (bands at 1,200 k-points) on 16 vCPUs (AMD EPYC).", "BoltzTraP2, band interpolation and Boltzmann transport, 4 runs (6 atoms, 7 bands): from 11 s (84 irreducible k-points) to 16 s (462 irreducible k-points) on 4 vCPUs (AMD EPYC), summing to 54 s.", "Together these used 16 vCPU-minutes."]}}